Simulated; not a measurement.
{"material": "amorphous Al₅₅Ge₄₀Si₅ oxide", "nominal_atomic_percent": {"Al": 20.18, "Ge": 14.68, "O": 63.3, "Si": 1.83}, "how_its_cells_were_made": "The learned potential PET-MAD-S 1.6 cooled 6 melts of about 99 atoms (starting temperature 3300 to 3700 K) at 72 to 81 K/ps, with its pressure corrected to DFT's, to 45% of their starting temperature, and then to 300 K in a few ps. VASP, in r²SCAN+rVV10 without spin, then relaxed each glass's atoms and volume at 0 K. Springs kept the hot anions from pairing. So fast a quench leaves more disorder than a real glass has, and the composition may really crystallise or unmix.", "cell": "Number 3 of 6. One cell's values scatter about the glass's.", "atoms_in_the_cell": {"Al": 20, "Ge": 15, "O": 64, "Si": 2}, "structure": {"method": "A learned potential's quench, last relaxed in r²SCAN+rVV10 by our DFT code.", "cubic_cell_side_angstrom": 10.7, "positions_angstrom": {"Al": [[4.88, 9.4, 3.56], [8.8, 3.81, 5.55], [4.39, 4.93, 9.75], [9.4, 8.97, 5.52], [8.62, 1.02, 6.88], [6.07, 7.75, 5.92], [10.66, 4.33, 3.08], [1.58, 1.16, 10.12], [2.13, 4.24, 8.51], [0.67, 10.64, 5.12], [5.55, 3.68, 1.15], [10.2, 8.09, 1.02], [7.42, 9.42, 8.01], [5.64, 5.46, 7.16], [5.25, 7.97, 8.94], [6.1, 3.08, 5.75], [2.13, 7.24, 9.87], [4.38, 1.82, 8.53], [9.98, 2.81, 9.41], [0.39, 5.01, 6.38]], "Ge": [[2.94, 5.64, 1.97], [1.05, 2.04, 7.26], [2.71, 9.56, 8.15], [1.42, 1.7, 2.77], [2.3, 8.69, 2.03], [1.37, 7.75, 6.54], [8.79, 6.53, 7.2], [9.35, 10.65, 10.16], [5.26, 0.26, 6.46], [3.68, 5.68, 5.17], [3.84, 0.56, 0.82], [6.69, 9.69, 0.53], [4.4, 1.79, 3.32], [7.54, 7.97, 2.94], [10.29, 5.72, 9.61]], "O": [[4.74, 4.43, 5.89], [6.17, 8.45, 4.38], [0.66, 8.3, 2.29], [3.8, 3.59, 8.65], [5.86, 8.65, 7.42], [10.45, 4.17, 4.9], [3.39, 1.31, 9.94], [7.99, 0.14, 0.55], [10.25, 4.22, 10.42], [0.65, 5.27, 8.24], [10.44, 6.77, 6.35], [4.15, 0.02, 7.87], [9.17, 5.12, 2.74], [6.27, 9.07, 2.14], [8.76, 8.29, 4.12], [1.4, 5.05, 2.4], [1.11, 0.15, 3.48], [5.98, 4.07, 10.17], [8.55, 8.4, 6.99], [8.87, 6.53, 8.96], [6.88, 3.91, 2.11], [8.5, 8.03, 1.42], [8.28, 2.91, 9.29], [2.63, 9.83, 0.74], [7.01, 0.01, 6.78], [1.35, 7.97, 8.34], [0.43, 6.88, 10.63], [7.42, 4.4, 4.64], [9.61, 0.06, 5.69], [2.81, 2.44, 3.64], [10.02, 2.08, 7.58], [7.88, 2.38, 6.03], [9.2, 4.78, 6.94], [4.99, 1.97, 6.71], [2.06, 1.51, 1.15], [2.82, 7.16, 1.0], [3.88, 5.61, 3.47], [1.29, 2.67, 9.02], [10.33, 9.32, 10.5], [10.7, 2.64, 2.71], [5.24, 6.2, 8.77], [6.84, 6.37, 2.95], [5.2, 10.41, 0.08], [0.49, 8.91, 5.48], [6.49, 3.97, 7.6], [6.02, 1.75, 9.09], [7.08, 6.41, 6.56], [10.42, 1.33, 10.33], [3.57, 8.39, 9.31], [6.76, 8.72, 9.68], [4.22, 0.15, 2.61], [1.65, 3.66, 6.77], [1.52, 0.04, 8.68], [2.74, 5.62, 9.52], [1.66, 0.97, 6.11], [5.74, 2.31, 4.19], [2.02, 6.09, 5.82], [4.62, 6.8, 6.15], [4.71, 2.2, 1.54], [3.42, 8.43, 3.32], [8.66, 10.64, 8.52], [2.79, 8.86, 6.53], [4.65, 10.49, 4.95], [4.15, 4.83, 0.91]], "Si": [[7.61, 4.94, 3.08], [6.77, 3.16, 9.01]]}}, "density": {"method": "The volume that VASP's r²SCAN+rVV10 gave after the learned potential's quench.", "known_error": "It was 4% from the measured density (root mean square) in 45 oxide glasses and dense films.", "g_per_cm3": 3.67}, "thermal_conductivity": {"method": "Calculated by the harmonic theory of Allen and Feldman, in r²SCAN+rVV10 without spin, by our plane-wave PAW DFT code. That relaxed the cell's atoms again at its volume, to 0.003 eV/Å, and found its force constants by perturbation theory, at 500 eV and Γ. They were interpolated to 4×4×4 wavevectors, with the long-ranged forces of the Born charges. A mode's diffusivity sums its couplings to the others by the heat flux, and we gave that sum's delta function a Gaussian's standard deviation of 1.4 meV, which is four spacings of the lower half of the modes. The modes have Bose–Einstein statistics, and the structure is frozen at every temperature. Anharmonicity, the long free paths of sound waves, any electrons' heat and a film's interfaces are left out.", "known_error": "It usually reads low, and it failed its check on films. For about 55 bulk oxide glasses at room temperature, it gave a median 0.8 of the measured value, and 0.65 to 1.1 for eight in ten. About a quarter of those were measured as diffusivities, which we multiplied by our own heat capacities. For 19 oxide and nitride films the median was 0.8 too, but that range was 0.5 to 1.6, and it predicted the changes between one laboratory's films no better than assuming none. In–Zn and In–Ga–Zn oxides read 0.45 to 0.75, and no oxide of Hf or Zr could be checked. Other temperatures are nearly unchecked, and the cold values can be much lower still, as Si₃N₄'s was at 100 K.", "at_300_k_w_per_m_k": 0.942, "along_x_y_and_z_at_300_k_w_per_m_k": [0.966, 0.997, 0.864], "by_temperature_w_per_m_k": {"100 K": 0.438, "150 K": 0.628, "200 K": 0.767, "250 K": 0.868, "300 K": 0.942, "400 K": 1.04, "500 K": 1.09, "600 K": 1.13}}, "dielectric_response": {"method": "Perturbation theory in r²SCAN+rVV10 by our DFT code, on a shifted 2×2×2 mesh, with the ions' part from the harmonic modes at Γ. One soft mode can dominate that part in a cell.", "known_error": "These weren't themselves checked against measurements. In 356 oxide cells both constants were a median 2% above those of a method in VASP, whose static constant erred by about 25% against measured oxides. That one was 1.6 to 1.8 times too high for five of nine films with much La or Zr, and only 0.4 to 0.6 of the four highest measured constants, those of Nb₂O₅, SrTa₂O₆, LaLuO₃ and a bismuth borate.", "electronic_dielectric_constant": 2.87, "static_dielectric_constant": 9.07, "mean_born_charges_e": {"Al": 2.85, "Ge": 3.36, "O": -1.78, "Si": 3.25}}, "run_times": ["r²SCAN+rVV10 relaxation, perturbation theory with a field and Allen–Feldman sums in our DFT code (101 atoms): 447 s on 16 vCPUs (AMD EPYC)."]}